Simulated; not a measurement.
{"formula": "Ba6Sb2AsN", "space_group": "P2_1/c", "property": "band gap under pressure", "method": {"name": "r²SCAN+rVV10, from cells of slightly less and more volume with the shape and atoms relaxed, at 0 K", "program": "dft", "known_error": "In our tests of r²SCAN on nine mostly stiff crystals without moments, the gap's dE/d ln V was on average 1.0 eV from the measured one and its dE/dP 7 meV per GPa, though a soft crystal's error per GPa can be many times that."}, "notes": ["The slopes leave out spin–orbit coupling, which can change them.", "The remaining notes are on the crystal's structure and ground state.", "Without spin–orbit coupling, a narrow gap in r²SCAN+rVV10 of a compound of Sb, Te, Hg or Tl can be too wide as well as too narrow."], "caution": "Some of these results are doubtful; see the notes after them.", "values": {"gap_slope_with_pressure_meV_per_GPa": -23.4, "gap_slope_with_log_volume_eV": 0.77, "least_direct_gap_slope_with_log_volume_eV": 0.77, "hydrostatic_bulk_modulus_GPa": 33.0}, "structure": {"cell": {"a": 7.94, "b": 8.379, "c": 13.939, "beta": 124.43}, "sites": [["Ba", "4e", 0.1788, 0.0312, 0.2678], ["Ba", "4e", 0.2589, 0.6818, 0.0454], ["Ba", "4e", 0.3707, 0.2134, 0.0492], ["Sb", "4e", 0.2698, 0.0632, 0.7503], ["As", "2a", 0, 0, 0], ["N", "2d", 0.5, 0, 0.5]], "relaxed_in": "r²SCAN+rVV10", "starting_structure": "a calculated one from the Alexandria database"}, "ground_state": {"method": "r²SCAN+rVV10", "program": "dft", "energy_above_hull_meV_per_atom": 82, "band_gap_eV": 0.95, "band_gap_with_spin_orbit_eV": 0.95, "magnetic_order": "none"}, "notes_on_the_results": {"notes": ["With 2% less and more volume (steps of 0.02 in ln V), and the shape and atoms relaxed, the pressure changes by +0.68 and −0.64 GPa, which is a bulk modulus of 33.0 GPa. Each 1% of volume changes a by 0.44%, b by 0.30% and c by 0.32%, and the angles too.", "The r²SCAN+rVV10 gap changes by −17 meV when squeezed and by +14 meV when stretched, so dE/d ln V is 0.77 eV and dE/dP is −23.4 meV per GPa.", "The gap stays direct, so the least direct gap has nearly the same slope.", "A slope of under 1 eV in the volume is within the method's error, so even its sign is unsure."]}, "run_times": {"this_property": ["r²SCAN+rVV10 relaxation in a fixed cell, 9 runs (20 atoms, 60 k-points): from 13 s (1 step) to 80 s (4 steps) on 16 vCPUs, summing to 6.8 min.", "r²SCAN+rVV10 single point with band energies, 3 runs (20 atoms, 36 k-points, bands at 21 k-points): 12 to 40 s each on 16 vCPUs, summing to 77 s.", "Together these used 2.2 vCPU-hours."]}}